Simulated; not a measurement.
{"formula": "LaPdGaN", "space_group": "P4/nmm", "property": "relaxed structure and formation energy", "method": {"name": "r²SCAN", "program": "dft", "known_error": "On compounds other than oxides and halides in our tests, it missed measured formation enthalpies by 0.06 eV per atom and volumes by 1.6% on average. Its competing phases and elements may have used any of our builds. Put on one zero, their energies agreed within 0.13 meV per atom in nine of ten, but about one magnetic run in fifty ended in another state."}, "notes": ["A learned potential took the relaxation's first steps, and DFT finished it. No distortion of lower symmetry was looked for, except any that an order of spins or orbitals brings, so the crystal may be unstable against one.", "The hull is built from a list of measured and predicted phases of these elements, in the same method. Most of those were relaxed by a learned potential and then loosely by DFT, which in a few left the potential's cell as it was.", "In our tests the cohesive energies of 22 transition metals missed by 0.4 eV per atom on average, and a compound carries its elements' errors in proportion.", "The states at the Fermi level are averaged over about 0.1 eV.", "Our list of phases has no other structure of this formula, so none was compared."], "values": {"formation_energy_eV_per_atom": -1.069, "energy_above_hull_meV_per_atom": 25, "cohesive_energy_eV_per_atom": 4.98, "band_gap_eV": 0.0, "states_at_fermi_level_per_eV_per_atom": 0.31, "unenhanced_sommerfeld_coefficient_mJ_per_K2_per_mol_of_atoms": 0.72, "density_g_per_cm3": 7.77, "volume_Å3_per_atom": 17.58, "magnetic_order": "none", "dimensions_of_bonding": 3, "is_polar": false, "nearest_neighbours_Å": {"Ga–N": 1.95, "La–N": 2.36, "Pd–Ga": 2.49}, "neighbours": {"La": "5 N (1 at 2.36 and 4 at 2.79 Å), 4 Ga at 3.28 Å, 8 La (4 at 3.79 and 4 at 3.93 Å) and 4 Pd at 3.81 Å", "Pd": "4 Ga at 2.49 Å and 4 Pd at 2.78 Å", "Ga": "1 N at 1.95 Å, 4 Pd at 2.49 Å and 4 La at 3.28 Å", "N": "1 Ga at 1.95 Å and 5 La (1 at 2.36 and 4 at 2.79 Å) [NGaLa₅ octahedron, uneven bonds, angles 86 to 94°]"}, "shortest_distances_of_other_pairs_Å": {"Ga–Ga": 3.93}, "lowest_mixture_of_other_formulas": [{"formula": "PdGa", "space_group": "P2_13", "share_of_atoms": 0.5, "formation_energy_eV_per_atom": -0.656, "structure_is_from": "the Materials Project"}, {"formula": "LaN", "space_group": "I4mm", "share_of_atoms": 0.5, "formation_energy_eV_per_atom": -1.531, "structure_is_from": "our own calculations"}], "energy_above_that_mixture_meV_per_atom": 25}, "structure": {"origin_choice": 2, "cell": {"a": 3.931, "c": 9.102}, "sites": [["La", "2c", 0.25, 0.25, 0.3588], ["Pd", "2a", 0.75, 0.25, 0], ["Ga", "2c", 0.25, 0.25, 0.8321], ["N", "2c", 0.25, 0.25, 0.6178]], "relaxed_in": "r²SCAN", "before_relaxation": {"source": "a calculated one from the Alexandria database", "space_group": "P4/nmm", "origin_choice": 2, "cell": {"a": 3.959, "c": 9.154}, "sites": [["La", "2c", 0.25, 0.25, 0.3602], ["Pd", "2a", 0.75, 0.25, 0], ["Ga", "2c", 0.25, 0.25, 0.8307], ["N", "2c", 0.25, 0.25, 0.6157]]}}, "notes_on_the_results": {"notes": ["Through its 5 N, La shares edges with 8 La, and corners with 4 La (La–N–La 171°). That count leaves out Pd and Ga.", "The formation energy is relative to double hcp La, fcc Pd (ferromagnetic in r²SCAN, unlike the real metal; the moments lower that metal by about 10 meV per Pd atom), α-Ga and N₂ molecules.", "The LaN in the mixture lies 12 meV per atom below a measured form, which is in space group Fm-3m (COD 1537959).", "No lower state came from starting with parallel or opposed spins."]}, "run_times": {"relaxation_and_ground_state": ["The learned potential PET-MAD, first guess at the structure, which DFT may not use (8 atoms): 9 s on 4 vCPUs (AMD EPYC).", "r²SCAN single point, 8 runs: from 9 s (8 atoms, 256 k-points, light settings) to 18 s (16 atoms, 128 k-points, spin-polarised, light settings) on 4 vCPUs (AMD EPYC), summing to 2.0 min.", "r²SCAN single point, 2 runs (16 atoms, 128 k-points, spin-polarised, light settings): 8 to 12 s each on 16 vCPUs (AMD EPYC).", "r²SCAN relaxation (8 atoms, 256 k-points, 5 steps): 17 s on 4 vCPUs (AMD EPYC).", "r²SCAN single point with band energies (8 atoms, 294 k-points, bands at 160 k-points): 18 s on 4 vCPUs (AMD EPYC).", "Together these used 16 vCPU-minutes."]}}